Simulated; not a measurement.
{"formula": "YAsP4", "space_group": "P2_1/m", "property": "large polarons", "method": {"name": "r²SCAN, by Fröhlich's model and Feynman's solution of it, from the band masses, the Born charges and the vibrations at Γ", "program": "dft", "known_error": "In our tests on six simple semiconductors and halides, the electrons' coupling lay within 20% of the value that follows from measurements in five (listed by Devreese, arXiv:cond-mat/0004497) and was half of it in CuCl (whose measured phonon we took from memory), and holes, edges of d or f bands and compounds of Pb, Bi or Po weren't tested."}, "notes": ["Spin–orbit coupling is left out. Where an edge is made of the levels of As, other than s levels, it can change that carrier's mass severalfold, and the other values change with the mass.", "Masses are in electron masses, at the polar phonons' energy from each band edge, and α is the Fröhlich coupling. The model leaves out short-range forces, which can trap a carrier whatever its α.", "Here k is in the reciprocal vectors of the cell that is given."], "caution": "Some of these results are doubtful; see the notes after them.", "values": {"electron_frohlich_coupling": 0.185, "electron_polaron_binding_meV": 4.8, "electron_polaron_mass_m_e": 0.48, "hole_frohlich_coupling": 0.241, "hole_polaron_binding_meV": 6.2, "hole_polaron_mass_m_e": 0.84, "mean_longitudinal_polar_phonon_meV": 25}, "structure": {"cell": {"a": 5.004, "b": 9.553, "c": 5.418, "beta": 101.84}, "sites": [["Y", "2e", 0.014, 0.25, 0.1562], ["As", "2e", 0.7368, 0.25, 0.6109], ["P", "4f", 0.2887, 0.0255, 0.9042], ["P", "4f", 0.3827, 0.0886, 0.5481]], "relaxed_in": "r²SCAN", "starting_structure": "a calculated one, made by putting other elements into a structure from the Materials Project or the Crystallography Open Database and relaxing it with the learned potential PET-OMat"}, "ground_state": {"method": "r²SCAN", "program": "dft", "energy_above_hull_meV_per_atom": 15, "magnetic_order": "none"}, "notes_on_the_results": {"notes": ["ε∞ is 11.87 and ε₀ is 13.7, and 1/ε∞ − 1/ε₀, as a mean over directions, is 0.0114. The longitudinal polar modes that screen most lie between 19 and 42 meV.", "Electrons, at a point near k = (0, 0.09, 0.5): the conductivity mass is 0.46, and α uses ⟨√m⟩² = 0.49. Summed over the polar modes, α is 0.19, and with a mean phonon of 26 meV the length √(ħ/2mω) is 17.4 Å. The polaron is bound by 4.8 meV, and its mass is 0.48. With the band's anisotropy, the coupling is taken to add to the polaron's mass as α = 0.20 would in a round band. By direction and band, the masses run from about 0.33 to 1.0 or more, so one mass stands for them only roughly.", "Holes, at the zone-boundary point k = (0.5, 0, 0): the conductivity mass is 0.81, and α uses ⟨√m⟩² = 0.84. Summed over the polar modes, α is 0.24, and with a mean phonon of 26 meV the length √(ħ/2mω) is 13.3 Å. The polaron is bound by 6.2 meV, and its mass is 0.84.", "With so narrow a calculated gap, ε∞ and a light band's mass can be far off, and the polarons' values with them.", "The remaining notes are on the crystal's structure and ground state.", "In r²SCAN, a gap as narrow as this crystal's is often half the real one, or less."]}, "run_times": {"this_property": ["r²SCAN DFPT Γ-point phonons, permittivity and Born charges with their ground state (12 atoms, 108 k-points, further k-points of its own for the field's response): 5.6 min on 4 vCPUs (Intel Xeon Platinum 8488C).", "r²SCAN single point with band energies, 2 runs (12 atoms, 108 k-points): 11 s (bands at 197 k-points) and 14 s (bands at 105 k-points) on 16 vCPUs (Intel Xeon).", "r²SCAN single point with band energies (12 atoms, 108 k-points, bands at 1 k-point): 20 s on 4 vCPUs (Intel Xeon).", "Together these used 30 vCPU-minutes."]}}